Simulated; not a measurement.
{"film": "amorphous InGaZnO₄ (cooled at 270 K/ps)", "defect": "one added H", "method": "Plane-wave PAW DFT in VASP 6.6.1, with the potentials In_d, Ga_d_GW, Zn, O and H, at 450 eV, in a periodic amorphous cell of about 72 metal atoms, made self-consistent at the one k-point (¼, ¼, ¼). Each run begins with a rough one in PBEsol, which in a charged cell gives a BRMIX warning, as it starts from neutral atoms. Every run is a single point at a structure that r²SCAN relaxed in our DFT code, in a cell that a learned potential had quenched. A defect's structure is a minimum from a search about one site. It needn't be the lowest there, nor its charge the stable one. The cell has one defect for about 100 O, and a uniform background cancels any charge. Its O are matched to the perfect film's by the least movement, which also names any vacant site, and a distance from the defect is from the nearest of that site and its H. r²SCAN and LAK are meta-GGAs, and HSE06 is a screened hybrid. A shift is a core electron's binding energy, as XPS sees it, less its element's mean in the perfect cell. An initial-state shift has no hole, and is that of the depth of r²SCAN's 1s level, for the metals too. A shift with the hole comes from the cost in total energy of taking an electron from one atom's O 1s, In 3d, Ga 2p or Zn 2p shell and out of the cell, while the valence electrons relax, without spin, and the atoms and the other core electrons are held. That cost less the 1s level's depth is set against its mean over eight O, or two atoms of that metal, drawn at random from the perfect cell, and the difference is added to the initial-state shift. A defect's cell is aligned with the perfect one on the levels of the half of the atoms that lie furthest from the defect. The atoms described are any hydroxyl's O, the nearest metal to any H on metal and, where electrons are trapped, the nearby metal or pair of metals whose spheres gain most s electrons in r²SCAN. Beside an H, those must also match the metals that hold the electrons in our DFT code. If that leaves no O or no metal, the most changed one is added, which is that within 4 Å whose 1s level the defect moves most, up or down. In, Ga and Zn count as bonded to O within 2.65, 2.35 and 2.5 Å, and to H within 2.45, 2.2 and 2.25, and H to O within 1.3.", "film's_making": "The film is modelled by 8 cubic, periodic and stoichiometric cells of 168 atoms, with no surface and no hydrogen of their own. A learned potential cooled each from a melt, at 270 K/ps from 1,900 to 700 K, at no pressure. r²SCAN relaxed the cells to zero pressure, though a cube keeps a shear stress of about 1 GPa, and aged them: it put a vacancy (neutral, and +2) or a proton at each O, or a hydride beside each metal atom, relaxed, undid that and relaxed again, and kept any form that was over 0.04 eV lower with no O–O or metal–metal bond. A wider search can still find lower ones. A sputtered or ALD film isn't made so, and its structure may differ.", "known_errors": "An initial-state shift can have the wrong sign beside a defect: in our first 450 or so defects, r²SCAN's hole added 0.4 to 1.0 eV at a hydroxyl, and took 0.3 to 1.0 eV from a metal with trapped electrons, 0.2 ± 0.1 from a hydride's metal and 0.1 ± 0.2 from an O beside a vacancy. Beside a charged defect that was alone, with no free carriers, the shifts would be roughly 0.2 eV higher for each positive charge and lower for each negative one, which can be 100% of them, and that isn't added. The few drawn atoms leave the zero of the shifts with a hole unsure by about 0.04 eV, or 8% of a shift of 0.5 eV. In five defects' cells, a cutoff of 600 eV or four k-points moved r²SCAN's shifts by at most 0.01 eV, or 2% of their mean size. Between gases, such shifts were within about 5% of those of PySCF with all electrons, though each metal had only two or three gases. No larger cell was tried, and no second code has repeated a film.", "lab_check": "Against hydroxyls' measured O 1s shifts in eight crystalline hydroxides and oxyhydroxides, r²SCAN's were 14% (0.16 eV) off on average, mostly too small, which passes our bar of 25%. LAK's and HSE06's were 12% off. In amorphous InGaZnO₄, ZnGa₂O₄ and ZnAl₂O₄, seven separations of O 1s from a metal's line, less the same in that metal's own oxide, were 92% (0.23 eV) off in r²SCAN, which misses that bar, though the sources themselves scatter by 0.1 to 0.3 eV. The shifts of metal–metal bonds in GaSe and InSe had the right sign and were 33% too small, but are too few for a test. No shift at a vacancy or a hydride was checked.", "series": "XPS shifts: added H atoms in amorphous InGaZnO₄ (cooled at 270 K/ps)", "cell": {"name": "cell 8, site 107", "atoms_with_no_defect": "In24 Ga24 Zn24 O96", "side_Å": 12.96, "film's_density_g/cm³": 5.75}, "charge": "−1", "hydrogen_is": "a hydroxyl", "atoms_within_4_Å_of_the_defect_or_described_below,_by_their_numbers_in_this_cell,_xyz_in_Å": "H 168: 0.00 0.00 0.00; O 116: 0.38 -0.57 -0.69; O 75: 1.32 1.55 0.85; Zn 51: 2.01 0.71 -1.11; Zn 69: 1.36 -2.07 0.06; O 101: -2.10 1.64 0.25; In 18: -2.66 -0.45 0.23; In 2: -1.32 -1.57 -1.97; Ga 46: 2.36 0.60 2.00; O 107: 2.79 -1.00 1.10; O 76: -2.52 0.45 -2.27; O 79: 1.47 2.63 -1.63; O 141: 2.25 -0.55 -2.60; Ga 25: 1.50 3.22 0.17; Zn 63: -2.23 1.92 2.08; O 90: 0.71 -3.03 1.86; O 153: 1.55 -0.39 3.34; O 77: 0.08 -3.18 -1.93; O 158: -0.78 1.93 3.31", "about_this_form": ["A wider search in r²SCAN has since found a lower form at this site and charge.", "Its H is bonded as at charge +1, and metals nearby trap the two further electrons. Except in Ga-rich films with no In, such forms nearly always lie over their site's form at +1 in HSE06, even with the Fermi level at the conduction edge."], "atoms": [{"line": "O 1s of atom 116", "is": "a hydroxyl's O", "neighbours_(and_how_many_O_each_metal_has)": "Zn at 1.95 Å (4 O), Zn at 2.11 Å (5 O), In at 2.35 Å (5 O); H at 0.972 Å", "from_the_defect_Å": 0.97, "in_the_perfect_film": "Zn at 1.96 Å (4 O), In at 2.07 Å (5 O), In at 2.10 Å (5 O)", "moved_from_there_Å": 1.3, "initial-state_shift_in_r²SCAN_eV": 0.81, "of_which_the_change_from_the_perfect_film_eV": 0.68, "shift_with_the_hole_eV": {"r²SCAN": 1.46, "LAK": 1.52, "HSE06": 1.4}}, {"line": "In 3d of atom 18", "is": "a metal with a share of the trapped electrons", "neighbours": "O at 2.10, 2.16 and 2.25 Å; nearest metal In at 2.81 Å", "from_the_defect_Å": 2.71, "in_the_perfect_film": "O at 2.07, 2.07, 2.10, 2.21 and 2.34 Å; nearest metal Zn at 2.90 Å", "moved_from_there_Å": 0.52, "s_electrons_gained_in_r²SCAN": 0.21, "initial-state_shift_in_r²SCAN_eV": 0.0, "of_which_the_change_from_the_perfect_film_eV": -0.11, "shift_with_the_hole_eV": {"r²SCAN": -0.55, "LAK": -0.58, "HSE06": -0.63}}], "other_atoms_within_4_Å": {"columns": "the atom (and its neighbours), its distance from the defect in Å, its initial-state shift in r²SCAN, and the change in that from the perfect film, in eV", "rows": ["O 75 (Ga2Zn) 2.20 -0.30 -0.37", "Zn 51 (5 O, was 4 O) 2.40 -0.38 -0.36", "Zn 69 (4 O) 2.48 0.11 0.02", "O 101 (In2Zn) 2.68 -0.41 -0.08", "In 2 (5 O) 2.84 0.39 0.34", "Ga 46 (4 O) 3.15 -0.37 -0.09", "O 107 (GaZn3) 3.16 -0.25 -0.16", "O 76 (In3Zn, was In4Zn) 3.42 -0.01 -0.21", "O 79 (Ga2Zn) 3.43 0.04 0.02", "O 141 (GaZn2) 3.48 -0.47 -0.64", "Ga 25 (4 O) 3.56 -0.12 -0.06", "Zn 63 (4 O) 3.60 -0.13 -0.14", "O 90 (Ga2Zn2) 3.63 0.18 0.13", "O 153 (InGaZn) 3.70 -0.62 0.00", "O 77 (InGaZn) 3.72 0.06 0.12", "O 158 (In2Zn) 3.91 -0.23 -0.04"]}, "initial-state_shifts_in_r²SCAN_of_the_cell's_95_O_other_than_a_hydroxyl's": {"mean_change_from_the_perfect_film_of_the_10_within_4_Å_eV": -0.12, "greatest_eV": {"here": 0.94, "at_the_same_sites_in_the_perfect_film": 0.92}, "number_over_+0.8_eV": {"here": 5, "at_the_same_sites_in_the_perfect_film": 5}}, "rough_addition_to_the_shifts_beside_the_defect_if_it_were_alone,_with_no_background_or_free_carriers,_as_a_point_charge_in_the_film's_calculated_static_permittivity_eV": -0.21, "mean_seconds_for_one_hole_on_16_vCPUs,_with_the_last_two_starting_from_r²SCAN's_orbitals": {"the start in PBEsol": 223, "r²SCAN": 378, "LAK": 408, "HSE06": 2392}, "run_times": ["r²SCAN ground state, with core levels and field gradients, in VASP, 2 runs (168 to 169 atoms): 765 to 843 s each on 16 vCPUs (AMD EPYC, Intel Xeon).", "single points with a core hole in r²SCAN, then LAK, then HSE06, in VASP, 2 runs (169 atoms): 3,082 to 3,728 s each on 16 vCPUs (AMD EPYC, Intel Xeon).", "LAK ground state, with core levels and field gradients, in VASP (169 atoms): 866 s on 16 vCPUs (Intel Xeon).", "HSE06 ground state, with core levels and field gradients, in VASP (169 atoms): 2,395 s on 16 vCPUs (Intel Xeon)."]}